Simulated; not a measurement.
{"material": "Ag(001) on AlPO₄(10−12) (berlinite structure)", "family": "metal films on oxides and halides", "design": {"metal": "Ag(001)", "substrate": "AlPO4(10-12)"}, "interface": "Ag(001) on AlPO₄(10−12) (berlinite structure)", "metal_structure": "fcc", "model": "A clean film on a clean face, at 0 K. It is strained to a common cell with at least six of its atoms to a layer, and never to a smaller one or a multiple of that, even where the two lattices match, so it usually meets the face at many different sites. The work of adhesion is the work to part them, or twice the metal's surface energy if that is less. The contact angle follows from it by the Young–Dupré equation.", "method": "r²SCAN+rVV10 with PAW, in the DFT code. The learned potential PET-MAD searched for the face's reconstruction and the film's placing, and DFT relaxed the lowest that it found, with the ceramic's lower half held and the film's outer layers rigid. There is no dipole correction. The search had left different reconstructions on the slab's top and its underside, and the film was laid on each. The first is the top's, and the second is the underside's, copied to the top. The work is counted from the more stable interface, which is the second, to the lower of the two bare slabs and of the two free films. The structures, the distances and the work before the sides relax are that interface's. The ceramic's surface energy is that of a slab with the lower of those two reconstructions on both sides, by r²SCAN+rVV10, with its own PAW datasets and a smooth cutoff centred on 540 eV. Each material's crystal, the ceramic's surface energy and the metal's were calculated once beforehand, and aren't among this design's timed runs. The crystals are from the DFT code, and a surface energy whose method isn't given above is from the DFT code.", "check_against_measurements": {"summary": "The work of adhesion was compared with published wetting, mostly read at second hand (Harding 1970, Ogino 1973, Li 1992, Gladkikh 2015, and others). Nearly all is of liquid drops, whose works were divided by 0.78, the median ratio of the liquids' measured tensions to the calculated surface energies. On 46 pairs, changes were 0.73 J/m² off, against 0.84 for predicting none, but changes of substrate alone were no better than predicting none, and Fe, Co and Ni on silica came out about 1 J/m² too low. So the least change is supported only for a change of metal. A single contact angle, fitted to all pairs, does better, at 0.60. Pairs that reacted in the laboratory were left out, though some are allowed here, such as Ti on MgO. The angle was not scored, and the height and the barrier are unchecked. Three pairs that were found later, on Y₂O₃ and BaTiO₃, were missed by 0.4 to 0.6 J/m², and leave those figures nearly as they are. Only 16 of the listed crystals were compared, so the rest are unchecked, as are films of Sb, Bi and compounds.", "properties": {"work of adhesion": {"bar": "missed, with an error in a change of 0.73 J/m² where at most 0.45 was allowed, and 73% of signs right where 80% were needed", "least_change_taken_as_resolved": "0.8 J/m²"}}, "failed": {"a work of adhesion's change between two substrates": "an error in a change of 0.68 J/m², against a bar of 0.45 and 0.60 for predicting no change"}}, "caution": "Some of these results are doubtful; see the notes after them.", "work_of_adhesion_J_per_m2": 0.41, "work_to_part_J_per_m2": 0.41, "work_to_part_before_sides_relax_J_per_m2": 0.68, "work_to_part_by_PET_MAD_J_per_m2": 0.2, "given_back_as_sides_relax_J_per_m2": {"film": 0.01, "ceramic": 0.26}, "contact_angle_degrees": 133, "metal_surface_energy_J_per_m2": 1.29, "ceramic_surface_energy_mean_of_both_faces_J_per_m2": 1.08, "first_layer_above_highest_ceramic_atom_angstrom": 2.15, "first_layer_to_nearest_ceramic_atom": {"Ag–O": {"least_angstrom": 2.36, "mean_angstrom": 2.99, "film_atoms": 17, "film_atoms_near_the_least": 4, "near_means_within_angstrom": 0.35}, "Ag–Al": {"least_angstrom": 2.73, "mean_angstrom": 3.76, "film_atoms": 17, "film_atoms_near_the_least": 2, "near_means_within_angstrom": 0.35}, "Ag–P": {"least_angstrom": 3.43, "mean_angstrom": 3.91, "film_atoms": 17, "film_atoms_near_the_least": 7, "near_means_within_angstrom": 0.35}}, "in_the_top_angstrom_of_a_cell_of_the_bare_face": "5 O, for the reconstruction under the film", "area_angstrom2": 135.0, "film_principal_strains": [0.018, -0.0608], "angle_as_laid_between_film_shortest_in_plane_bond_and_face_shortest_repeat_degrees": 35.2, "k_mesh": [3, 2, 1], "electron_barrier_with_HSE06_edges_eV": 3.03, "ceramic_HSE06_gap_on_its_mesh_eV": 7.84, "barrier_range_over_the_middle_atoms_eV": 0.52, "barrier_definition": "The bulk's HSE06 conduction edge, lined up on the electrostatic potential at the slab's middle atoms, less the slab's r²SCAN+rVV10 Fermi level. The range is the span of those atoms' line-ups. That span is between single sites of a thin, relaxed slab, and isn't the mean's error. In 173 test designs the innermost atoms alone moved the mean by at most about 0.25 eV.", "crystals": ["AlPO₄ is indexed in P3221, with a = 4.892 Å, c = 10.889 Å, as DFT relaxed it. It started from the Crystallography Open Database's entry 9006404, which PET-MAD relaxed first."], "structure_relaxed_by_PET_MAD": {"cell_angstrom": [[3.269, -9.221, 0.0], [14.638, 0.0, 0.0], [0.0, 0.0, 28.368]], "elements": ["O", "O", "O", "O", "Al", "Al", "P", "P", "O", "O", "O", "O", "O", "O", "O", "O", "Al", "Al", "P", "P", "O", "O", "O", "O", "O", "O", "O", "O", "P", "P", "Al", "Al", "O", "O", "O", "O", "O", "O", "O", "O", "Al", "Al", "P", "P", "O", "O", "O", "O", "O", "O", "O", "O", "Al", "Al", "P", "P", "O", "O", "O", "O", "O", "O", "O", "O", "P", "P", "Al", "Al", "O", "O", "O", "O", "O", "O", "O", "O", "Al", "Al", "P", "P", "O", "O", "O", "O", "O", "O", "O", "O", "Al", "Al", "P", "P", "O", "O", "O", "O", "O", "O", "O", "O", "P", "P", "Al", "Al", "O", "O", "O", "O", "Ag", "Ag", "Ag", "Ag", "Ag", "Ag", "Ag", "Ag", "Ag", "Ag", "Ag", "Ag", "Ag", "Ag", "Ag", "Ag", "Ag", "Ag", "Ag", "Ag", "Ag", "Ag", "Ag", "Ag", "Ag", "Ag", "Ag", "Ag", "Ag", "Ag", "Ag", "Ag", "Ag", "Ag", "Ag", "Ag", "Ag", "Ag", "Ag", "Ag", "Ag", "Ag", "Ag", "Ag", "Ag", "Ag", "Ag", "Ag", "Ag", "Ag", "Ag", "Ag", "Ag", "Ag", "Ag", "Ag", "Ag", "Ag", "Ag", "Ag", "Ag", "Ag", "Ag", "Ag", "Ag", "Ag", "Ag", "Ag"], "positions_angstrom": [[14.556, -4.508, 5.5], [16.19, -9.118, 5.5], [7.607, -4.986, 5.698], [5.972, -0.375, 5.698], [6.12, -4.339, 6.578], [7.754, -8.949, 6.578], [13.408, -4.277, 6.524], [15.042, -8.887, 6.524], [9.631, -3.502, 6.206], [11.266, -8.113, 6.206], [4.038, -7.967, 6.301], [2.404, -3.357, 6.301], [12.474, -5.483, 6.6], [10.839, -0.872, 6.6], [5.075, -5.73, 6.672], [3.44, -1.119, 6.672], [17.453, -9.068, 6.848], [15.818, -4.457, 6.848], [8.536, -4.394, 6.794], [10.171, -9.005, 6.794], [12.492, -3.057, 6.367], [14.127, -7.667, 6.367], [6.528, -7.723, 6.532], [4.894, -3.112, 6.532], [14.327, -4.064, 7.758], [15.962, -8.674, 7.758], [7.432, -3.61, 7.563], [9.066, -8.22, 7.563], [5.172, -7.215, 7.008], [3.538, -2.605, 7.008], [10.898, -2.571, 6.966], [12.533, -7.181, 6.966], [9.191, -5.428, 7.722], [7.557, -0.817, 7.722], [16.612, -5.625, 7.93], [14.977, -1.015, 7.93], [4.978, -7.388, 8.524], [3.343, -2.778, 8.524], [10.481, -2.66, 8.684], [12.116, -7.27, 8.684], [9.054, -5.771, 9.461], [7.42, -1.161, 9.461], [14.74, -1.158, 9.464], [16.375, -5.768, 9.464], [12.875, -5.079, 9.555], [11.241, -0.469, 9.555], [5.719, -4.921, 9.564], [4.084, -0.31, 9.564], [13.861, -2.377, 9.752], [15.496, -6.988, 9.752], [8.105, -7.186, 9.836], [6.471, -2.576, 9.836], [4.72, -6.314, 9.888], [3.085, -1.703, 9.888], [10.406, -1.707, 9.888], [12.04, -6.318, 9.888], [15.644, -4.514, 9.94], [17.279, -9.124, 9.94], [8.135, -4.417, 10.126], [9.771, -9.03, 10.128], [3.078, -5.872, 10.195], [1.445, -1.263, 10.169], [10.626, -5.852, 10.148], [8.991, -1.241, 10.147], [6.692, -3.996, 10.325], [8.327, -8.607, 10.323], [14.026, -4.006, 10.271], [15.662, -8.622, 10.26], [10.906, -2.47, 11.136], [12.536, -7.094, 11.129], [5.249, -7.235, 11.296], [3.516, -2.547, 11.392], [6.369, -4.029, 11.861], [8.013, -8.649, 11.861], [13.71, -3.857, 12.034], [15.325, -8.478, 12.04], [10.604, -2.691, 12.834], [12.205, -7.292, 12.822], [4.936, -7.305, 12.795], [3.258, -2.65, 12.899], [14.04, -1.368, 12.578], [15.599, -5.962, 12.256], [8.91, -6.054, 12.038], [7.295, -1.449, 12.06], [4.233, -8.572, 13.195], [2.574, -3.956, 13.287], [9.623, -4.067, 13.428], [11.284, -8.686, 13.452], [6.253, -2.628, 12.917], [7.889, -7.242, 12.904], [13.613, -2.759, 13.089], [15.193, -7.277, 12.967], [4.072, -6.098, 13.174], [2.395, -1.513, 13.419], [11.186, -5.954, 13.3], [9.573, -1.356, 13.328], [6.285, -7.15, 13.546], [4.651, -2.56, 13.584], [12.155, -2.743, 13.632], [13.781, -7.246, 13.582], [9.704, -5.586, 13.273], [8.092, -0.988, 13.298], [2.396, -5.674, 13.28], [0.718, -1.026, 13.79], [14.617, -2.882, 14.268], [16.259, -7.172, 14.119], [7.273, -1.859, 14.324], [8.894, -6.466, 14.296], [7.593, -8.672, 16.626], [6.614, -1.075, 16.601], [7.074, -4.885, 16.625], [8.939, -2.746, 16.596], [10.711, -0.534, 16.576], [9.416, -6.493, 16.63], [11.272, -4.329, 16.585], [13.031, -2.109, 16.488], [14.897, -0.035, 16.392], [11.707, -8.125, 16.606], [13.541, -5.998, 16.563], [15.334, -3.802, 16.477], [17.152, -1.591, 16.506], [15.869, -7.63, 16.513], [17.653, -5.402, 16.6], [4.787, -3.244, 16.546], [5.289, -7.058, 16.54], [2.267, 0.268, 18.679], [4.568, -1.37, 18.678], [5.027, -5.151, 18.682], [6.863, -2.982, 18.687], [8.688, -0.819, 18.687], [7.343, -6.774, 18.702], [9.178, -4.607, 18.694], [11.006, -2.432, 18.67], [12.804, -0.262, 18.645], [9.658, -8.404, 18.691], [11.483, -6.222, 18.689], [13.312, -4.046, 18.639], [15.082, -1.878, 18.639], [13.792, -7.859, 18.681], [15.596, -5.691, 18.637], [17.361, -3.487, 18.655], [17.88, -7.36, 18.646], [7.602, -8.673, 20.83], [6.632, -1.079, 20.83], [7.117, -4.876, 20.83], [8.931, -2.706, 20.83], [10.745, -0.537, 20.83], [9.416, -6.503, 20.83], [11.23, -4.334, 20.83], [13.044, -2.164, 20.83], [14.858, 0.006, 20.83], [11.715, -8.131, 20.83], [13.529, -5.961, 20.83], [15.343, -3.791, 20.83], [17.157, -1.622, 20.83], [15.828, -7.588, 20.83], [17.642, -5.419, 20.83], [4.818, -3.249, 20.83], [5.303, -7.046, 20.83], [2.276, 0.277, 22.868], [4.575, -1.35, 22.868], [5.06, -5.147, 22.868], [6.874, -2.978, 22.868], [8.688, -0.808, 22.868], [7.359, -6.775, 22.868], [9.173, -4.605, 22.868], [10.987, -2.435, 22.868], [12.801, -0.266, 22.868], [9.658, -8.402, 22.868], [11.472, -6.232, 22.868], [13.286, -4.063, 22.868], [15.1, -1.893, 22.868], [13.771, -7.86, 22.868], [15.585, -5.69, 22.868], [17.399, -3.52, 22.868], [17.884, -7.317, 22.868]]}, "structure_relaxed_by_DFT": {"cell_angstrom": [[3.269, -9.221, 0.0], [14.638, 0.0, 0.0], [0.0, 0.0, 28.368]], "elements": ["O", "O", "O", "O", "Al", "Al", "P", "P", "O", "O", "O", "O", "O", "O", "O", "O", "Al", "Al", "P", "P", "O", "O", "O", "O", "O", "O", "O", "O", "P", "P", "Al", "Al", "O", "O", "O", "O", "O", "O", "O", "O", "Al", "Al", "P", "P", "O", "O", "O", "O", "O", "O", "O", "O", "Al", "Al", "P", "P", "O", "O", "O", "O", "O", "O", "O", "O", "P", "P", "Al", "Al", "O", "O", "O", "O", "O", "O", "O", "O", "Al", "Al", "P", "P", "O", "O", "O", "O", "O", "O", "O", "O", "Al", "Al", "P", "P", "O", "O", "O", "O", "O", "O", "O", "O", "P", "P", "Al", "Al", "O", "O", "O", "O", "Ag", "Ag", "Ag", "Ag", "Ag", "Ag", "Ag", "Ag", "Ag", "Ag", "Ag", "Ag", "Ag", "Ag", "Ag", "Ag", "Ag", "Ag", "Ag", "Ag", "Ag", "Ag", "Ag", "Ag", "Ag", "Ag", "Ag", "Ag", "Ag", "Ag", "Ag", "Ag", "Ag", "Ag", "Ag", "Ag", "Ag", "Ag", "Ag", "Ag", "Ag", "Ag", "Ag", "Ag", "Ag", "Ag", "Ag", "Ag", "Ag", "Ag", "Ag", "Ag", "Ag", "Ag", "Ag", "Ag", "Ag", "Ag", "Ag", "Ag", "Ag", "Ag", "Ag", "Ag", "Ag", "Ag", "Ag", "Ag"], "positions_angstrom": [[14.556, -4.508, 5.5], [16.19, -9.118, 5.5], [7.607, -4.986, 5.698], [5.972, -0.375, 5.698], [6.12, -4.339, 6.578], [7.754, -8.949, 6.578], [13.408, -4.277, 6.524], [15.042, -8.887, 6.524], [9.631, -3.502, 6.206], [11.266, -8.113, 6.206], [4.038, -7.967, 6.301], [2.404, -3.357, 6.301], [12.474, -5.483, 6.6], [10.839, -0.872, 6.6], [5.075, -5.73, 6.672], [3.44, -1.119, 6.672], [17.453, -9.068, 6.848], [15.818, -4.457, 6.848], [8.536, -4.394, 6.794], [10.171, -9.005, 6.794], [12.492, -3.057, 6.367], [14.127, -7.667, 6.367], [6.528, -7.723, 6.532], [4.894, -3.112, 6.532], [14.327, -4.064, 7.758], [15.962, -8.674, 7.758], [7.432, -3.61, 7.563], [9.066, -8.22, 7.563], [5.172, -7.215, 7.008], [3.538, -2.605, 7.008], [10.898, -2.571, 6.966], [12.533, -7.181, 6.966], [9.191, -5.428, 7.722], [7.557, -0.817, 7.722], [16.612, -5.625, 7.93], [14.977, -1.015, 7.93], [4.978, -7.388, 8.524], [3.343, -2.778, 8.524], [10.481, -2.66, 8.684], [12.116, -7.27, 8.684], [9.054, -5.771, 9.461], [7.42, -1.161, 9.461], [14.74, -1.158, 9.464], [16.375, -5.768, 9.464], [12.875, -5.079, 9.555], [11.241, -0.469, 9.555], [5.719, -4.921, 9.564], [4.084, -0.31, 9.564], [13.861, -2.377, 9.752], [15.496, -6.988, 9.752], [8.105, -7.186, 9.836], [6.471, -2.576, 9.836], [4.72, -6.314, 9.888], [3.085, -1.703, 9.888], [10.406, -1.707, 9.888], [12.04, -6.318, 9.888], [15.644, -4.514, 9.94], [17.279, -9.124, 9.94], [8.137, -4.408, 10.087], [9.771, -9.023, 10.096], [3.082, -5.875, 10.157], [1.448, -1.26, 10.153], [10.628, -5.842, 10.123], [8.992, -1.234, 10.126], [6.695, -3.997, 10.325], [8.328, -8.608, 10.326], [14.026, -4.009, 10.29], [15.66, -8.62, 10.278], [10.904, -2.48, 11.118], [12.531, -7.096, 11.118], [5.267, -7.192, 11.289], [3.57, -2.54, 11.344], [6.399, -4.041, 11.856], [8.029, -8.65, 11.857], [13.677, -3.892, 12.018], [15.3, -8.486, 12.007], [10.609, -2.679, 12.828], [12.228, -7.286, 12.829], [4.923, -7.292, 12.787], [3.276, -2.672, 12.851], [14.084, -1.417, 12.557], [15.68, -5.975, 12.456], [8.893, -6.044, 11.991], [7.272, -1.438, 12.022], [4.255, -8.594, 13.118], [2.606, -3.976, 13.184], [9.618, -4.058, 13.369], [11.27, -8.677, 13.405], [6.273, -2.643, 12.922], [7.886, -7.238, 12.898], [13.626, -2.791, 13.083], [15.238, -7.339, 13.019], [4.039, -6.127, 13.193], [2.411, -1.526, 13.348], [11.188, -5.936, 13.223], [9.577, -1.324, 13.24], [6.283, -7.141, 13.529], [4.667, -2.552, 13.547], [12.16, -2.731, 13.605], [13.795, -7.292, 13.586], [9.707, -5.577, 13.216], [8.093, -0.977, 13.246], [2.4, -5.676, 13.666], [0.756, -1.017, 13.773], [14.605, -2.966, 14.252], [16.279, -7.454, 14.157], [7.315, -1.868, 14.28], [8.913, -6.454, 14.245], [7.529, -8.743, 16.474], [6.552, -1.12, 16.506], [7.045, -4.933, 16.477], [8.901, -2.794, 16.48], [10.696, -0.621, 16.452], [9.393, -6.582, 16.552], [11.213, -4.39, 16.469], [13.016, -2.205, 16.407], [14.856, -0.078, 16.281], [11.685, -8.208, 16.493], [13.468, -6.06, 16.432], [15.331, -3.944, 16.335], [17.088, -1.667, 16.374], [15.795, -7.681, 16.455], [17.608, -5.477, 16.356], [4.74, -3.317, 16.408], [5.251, -7.105, 16.416], [2.216, 0.211, 18.524], [4.505, -1.436, 18.513], [4.992, -5.217, 18.517], [6.818, -3.047, 18.532], [8.656, -0.882, 18.544], [7.299, -6.839, 18.536], [9.133, -4.661, 18.548], [10.978, -2.497, 18.526], [12.795, -0.332, 18.51], [9.613, -8.478, 18.557], [11.45, -6.291, 18.541], [13.282, -4.122, 18.495], [15.064, -1.967, 18.481], [13.763, -7.931, 18.527], [15.558, -5.749, 18.503], [17.337, -3.576, 18.494], [17.846, -7.395, 18.496], [7.568, -8.737, 20.64], [6.597, -1.143, 20.64], [7.083, -4.94, 20.64], [8.896, -2.77, 20.64], [10.71, -0.601, 20.64], [9.382, -6.567, 20.64], [11.196, -4.398, 20.64], [13.01, -2.228, 20.64], [14.824, -0.058, 20.64], [11.681, -8.195, 20.64], [13.495, -6.025, 20.64], [15.309, -3.855, 20.64], [17.123, -1.686, 20.64], [15.794, -7.652, 20.64], [17.608, -5.482, 20.64], [4.784, -3.313, 20.64], [5.269, -7.11, 20.64], [2.242, 0.213, 22.678], [4.541, -1.414, 22.678], [5.026, -5.211, 22.678], [6.84, -3.042, 22.678], [8.654, -0.872, 22.678], [7.325, -6.839, 22.678], [9.139, -4.669, 22.678], [10.953, -2.499, 22.678], [12.767, -0.33, 22.678], [9.624, -8.466, 22.678], [11.438, -6.296, 22.678], [13.252, -4.126, 22.678], [15.066, -1.957, 22.678], [13.737, -7.923, 22.678], [15.551, -5.754, 22.678], [17.365, -3.584, 22.678], [17.85, -7.381, 22.678]]}, "notes_on_the_results": {"warnings": ["The face's reconstructions come from short searches, so the film or the bare face may prefer yet another."]}, "run_times": ["search of a film's placings with PET-MAD (176 atoms): 233 s on 16 vCPUs (AMD EPYC).", "r²SCAN+rVV10 relaxation of a slab, 5 runs (68 to 176 atoms): 80 to 1,589 s each on 16 vCPUs (AMD EPYC, Intel Xeon).", "r²SCAN+rVV10 single point of a bare slab, 2 runs (108 atoms): 56 to 85 s each on 16 vCPUs (Intel Xeon).", "r²SCAN+rVV10 single point of a bare film in the DFT code, 2 runs (68 atoms): 85 to 115 s each on 16 vCPUs (Intel Xeon).", "r²SCAN+rVV10 single point of a joined cell, 2 runs (176 atoms): 171 to 183 s each on 16 vCPUs (Intel Xeon).", "r²SCAN+rVV10 single point of a crystal (18 atoms): 4 s on 16 vCPUs (AMD EPYC).", "HSE06 single point of a crystal (18 atoms): 16 s on 16 vCPUs (Intel Xeon).", "search of a film's placings with PET-MAD (176 atoms): 155 s on 16 vCPUs (AMD EPYC).", "r²SCAN+rVV10 relaxation of a joined cell (176 atoms): 1,574 s on 16 vCPUs (Intel Xeon).", "r²SCAN+rVV10 relaxation of a bare slab, 2 runs (108 atoms): 222 to 392 s each on 16 vCPUs (AMD EPYC, Intel Xeon).", "r²SCAN+rVV10 relaxation of a bare film in the DFT code, 2 runs (68 atoms): 149 to 219 s each on 16 vCPUs (AMD EPYC, Intel Xeon)."]}